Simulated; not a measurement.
{"formula": "Ag2Ga", "space_group": "Cmc2_1", "property": "relaxed structure and formation energy", "method": {"name": "r²SCAN", "program": "dft", "known_error": "On alloys and other crystals with few anions or none in our tests, it missed measured formation enthalpies by 0.05 eV per atom and volumes by 1.5% on average. Its competing phases and elements may have used any of our builds. Put on one zero, their energies agreed within 0.13 meV per atom in nine of ten, but about one magnetic run in fifty ended in another state."}, "notes": ["The hull is built from a list of measured and predicted phases of these elements, in the same method. Most of those were relaxed by a learned potential and then loosely by DFT, which in a few left the potential's cell as it was.", "In our tests the cohesive energies of 22 transition metals missed by 0.4 eV per atom on average, and a compound carries its elements' errors in proportion.", "The states at the Fermi level are averaged over about 0.1 eV.", "A label such as Ag1 counts that element's sites, in the structure's order.", "The formation energy is relative to fcc Ag and α-Ga."], "structure": {"cell": {"a": 3.005, "b": 18.25, "c": 7.41}, "sites": [["Ag", "4a", 0, 0.0389, 0], ["Ag", "4a", 0, 0.1794, 0.4244], ["Ag", "4a", 0, 0.3275, 0.5806], ["Ag", "4a", 0, 0.4162, 0.1775], ["Ga", "4a", 0, 0.2048, 0.7853], ["Ga", "4a", 0, 0.4402, 0.81]], "relaxed_in": "r²SCAN", "before_relaxation": {"source": "a calculated one from the Alexandria database", "space_group": "Cmc2_1", "cell": {"a": 3.096, "b": 18.525, "c": 7.335}, "sites": [["Ag", "4a", 0, 0.0364, 0], ["Ag", "4a", 0, 0.1779, 0.41], ["Ag", "4a", 0, 0.3301, 0.5606], ["Ag", "4a", 0, 0.4141, 0.1792], ["Ga", "4a", 0, 0.2086, 0.7696], ["Ga", "4a", 0, 0.4402, 0.8077]]}}, "values": {"formation_energy_eV_per_atom": -0.005, "energy_above_hull_meV_per_atom": 7, "cohesive_energy_eV_per_atom": 2.86, "band_gap_eV": 0.0, "states_at_fermi_level_per_eV_per_atom": 0.24, "unenhanced_sommerfeld_coefficient_mJ_per_K2_per_mol_of_atoms": 0.56, "density_g_per_cm3": 9.33, "volume_Å3_per_atom": 16.93, "magnetic_order": "none", "dimensions_of_bonding": 3, "is_polar": true, "nearest_neighbours_Å": {"Ag–Ga": 2.67}, "neighbours": {"Ag1": "4 Ga (2 at 2.74 and 2 at 2.77 Å) and 8 Ag at 2.93 to 3.01 Å", "Ag2": "5 Ga (1 at 2.71, 2 at 2.78 and 2 at 2.79 Å) and 7 Ag at 2.94 to 3.01 Å", "Ag3": "4 Ga (1 at 2.67, 1 at 2.71 and 2 at 2.72 Å) and 7 Ag at 2.93 to 3.01 Å", "Ag4": "4 Ga (1 at 2.76, 2 at 2.79 and 1 at 2.80 Å) and 8 Ag at 2.94 to 3.01 Å", "Ga1": "8 Ag (2 at 2.71, 2 at 2.72 and 4 at 2.79 Å) and 2 Ga at 3.01 Å", "Ga2": "9 Ag at 2.67 to 2.80 Å and 2 Ga at 3.01 Å"}, "lowest_mixture_of_other_formulas": [{"formula": "Ag3Ga", "space_group": "R3", "share_of_atoms": 0.889, "formation_energy_eV_per_atom": -0.014, "structure_is_by_analogy": true}, {"formula": "Ga", "share_of_atoms": 0.111}], "energy_above_that_mixture_meV_per_atom": 7}, "notes_on_the_results": {"notes": ["DFT reaches this structure both by itself and after a learned potential has taken the relaxation's first steps. No distortion of lower symmetry was looked for, except any that an order of spins or orbitals brings, so the crystal may be unstable against one.", "Another structure of this formula, one from the Materials Project in space group P-62m, lies 6 meV per atom below the crystal. That structure has a formation energy of −0.011 eV per atom and 16.7 Å³ per atom, and is listed with 9 atoms in its primitive cell. On its own mesh of k-points, that structure's gap is zero in r²SCAN. The Materials Project or the COD lists a sample in that space group.", "The relaxed crystal is itself among the listed phases, one built by analogy.", "No lower state came from starting with parallel spins.", "Its electrons could fill whole bands, but these overlap the next by at least 1.41 eV."]}, "run_times": {"relaxation_and_ground_state": ["The learned potential PET-MAD, first guess at the structure, which DFT may not use (12 atoms): 11 s on 4 vCPUs (AMD EPYC).", "r²SCAN single point, 5 runs (12 atoms): from 28 s (192 k-points, light settings) to 71 s (192 k-points, spin-polarised, light settings) on 4 vCPUs (Intel Xeon), summing to 3.8 min.", "r²SCAN single point (12 atoms, 648 k-points): 48 s on 16 vCPUs (Intel Xeon).", "r²SCAN relaxation, 2 runs (12 atoms): 50 s (240 k-points, 12 steps) and 58 s (648 k-points, 5 steps) on 16 vCPUs (Intel Xeon).", "r²SCAN relaxation (12 atoms, 80 k-points, 6 steps): 50 s on 4 vCPUs (Intel Xeon).", "r²SCAN single point with band energies (12 atoms, 270 k-points, bands at 236 k-points): 70 s on 16 vCPUs (Intel Xeon).", "Together these used 80 vCPU-minutes."]}}